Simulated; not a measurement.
{"formula": "FePt2", "space_group": "I4/mmm", "property": "relaxed structure and formation energy", "method": {"name": "r²SCAN", "program": "our DFT code", "known_error": "On magnetic metals in our tests, it missed measured formation enthalpies by 0.08 eV per atom and volumes by 2% on average. Its competing phases and elements may have used one too. Put on one zero, their energies agreed within 0.13 meV per atom in nine of ten, but about one magnetic run in fifty ended in another state."}, "notes": ["A learned potential took the relaxation's first steps, and DFT finished it. No distortion of lower symmetry was looked for, except any that an order of spins or orbitals brings, so the crystal may be unstable against one.", "The values with spin–orbit coupling rest on a further run, with no atom moved and the spins started along c. All the others leave it out. In our tests on six compounds, our DFT code and VASP differed by 0.01 eV per atom on average in the coupling's effect on the formation energy.", "The hull is built from a list of measured and predicted phases of these elements, in the same method. Most of those were relaxed by a learned potential and then loosely by DFT, which in a few left the potential's cell as it was.", "In our tests the cohesive energies of 22 transition metals missed by 0.4 eV per atom on average, and a compound carries its elements' errors in proportion.", "The states at the Fermi level are averaged over about 0.1 eV.", "The formation energy is relative to ferromagnetic bcc Fe and fcc Pt.", "Our list of phases has no other structure of this formula, so none was compared.", "r²SCAN puts the magnetic metals Cr, Fe and Co too low in energy beside many of their compounds, so one that has been made can seem unstable, most of all where that element is among its competing phases. In our tests, the formation energies of CoSb, Co₂P, Zr₂Co, HfCo₂, FeGe, FeSi and Cr₃Si lay about 0.1 to 0.2 eV per atom above measured ones, but those of Pt's alloys with Cr or Fe (CrPt₃, FePt, FePt₃ and Fe₃Pt) lay about as far below.", "r²SCAN can give a metal moments that are too large, or that the real one lacks, and can choose the wrong order."], "structure": {"cell": {"a": 2.746, "c": 11.44}, "sites": [["Fe", "2a", 0, 0, 0], ["Pt", "4e", 0, 0, 0.3424]], "relaxed_in": "r²SCAN", "before_relaxation": {"source": "a calculated one from the Alexandria database", "space_group": "I4/mmm", "cell": {"a": 2.764, "c": 11.465}, "sites": [["Fe", "2a", 0, 0, 0], ["Pt", "4e", 0, 0, 0.3426]]}}, "values": {"formation_energy_eV_per_atom": -0.308, "energy_above_hull_meV_per_atom": 4, "cohesive_energy_eV_per_atom": 5.65, "band_gap_eV": 0.0, "states_at_fermi_level_per_eV_per_atom": 0.57, "unenhanced_sommerfeld_coefficient_mJ_per_K2_per_mol_of_atoms": 1.34, "density_g_per_cm3": 17.18, "volume_Å3_per_atom": 14.37, "magnetic_order": "ferromagnetic", "kind_of_order_is_decided_in_this_method": true, "net_moment_μB_per_formula_unit": 3.89, "formation_energy_with_spin_orbit_eV_per_atom": -0.286, "band_gap_with_spin_orbit_eV": 0.0, "states_at_fermi_level_with_spin_orbit_per_eV_per_atom": 0.6, "dimensions_of_bonding": 3, "is_polar": false, "nearest_neighbours_Å": {"Fe–Pt": 2.65}, "neighbours": {"Fe": "8 Pt at 2.65 Å and 4 Fe at 2.75 Å [cuboctahedron]", "Pt": "4 Fe at 2.65 Å and 8 Pt (4 at 2.75 and 4 at 2.87 Å) [cuboctahedron]"}, "lowest_mixture_of_other_formulas": [{"formula": "FePt3", "space_group": "Pm-3m", "share_of_atoms": 0.667, "formation_energy_eV_per_atom": -0.297, "structure_is_from": "the Materials Project"}, {"formula": "FePt", "space_group": "P4/mmm", "share_of_atoms": 0.333, "formation_energy_eV_per_atom": -0.341, "structure_is_from": "the Materials Project"}], "energy_above_that_mixture_meV_per_atom": 4}, "notes_on_the_results": {"notes": ["The relaxed crystal is itself among the listed phases, one from Alexandria."]}, "run_times": {"relaxation_and_ground_state": ["The learned potential PET-OMat, first guess at the structure, which DFT may not use (3 atoms): 9 s on 4 vCPUs (AMD EPYC).", "Our DFT code, r²SCAN single point, 10 runs: from 6 s (3 atoms, 243 k-points, spin-polarised) to 19 s (6 atoms, 576 k-points, spin-polarised, light settings) on 4 vCPUs, summing to 1.8 min.", "Our DFT code, r²SCAN single point, 4 runs (spin-polarised): from 5 s (12 atoms, 288 k-points, light settings) to 17 s (12 atoms, 400 k-points, light settings) on 16 vCPUs (AMD EPYC), summing to 40 s.", "Our DFT code, r²SCAN relaxation (3 atoms, 1,125 k-points, spin-polarised, 5 steps): 14 s on 4 vCPUs (AMD EPYC).", "Our DFT code, r²SCAN relaxation, 4 runs (spin-polarised): from 10 s (6 atoms, 480 k-points, 6 steps) to 14 s (6 atoms, 2,304 k-points, 5 steps) on 16 vCPUs (AMD EPYC), summing to 49 s.", "Our DFT code, r²SCAN single point (3 atoms, 1,125 k-points, spin-polarised, light settings): 13 s on 4 vCPUs (AMD EPYC).", "Our DFT code, r²SCAN single point with band energies (3 atoms, 4,608 k-points, bands at 387 k-points, spin-polarised): 26 s on 4 vCPUs (AMD EPYC).", "Our DFT code, r²SCAN single point with density of states (3 atoms, 3,087 k-points, spin-polarised): 18 s on 4 vCPUs (AMD EPYC).", "Our DFT code, r²SCAN+SOC single point with density of states (3 atoms, 3,087 k-points): 41 s on 16 vCPUs (AMD EPYC).", "Together these used 47 vCPU-minutes."]}}